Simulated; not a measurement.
{"formula": "Pd2Pt5Al", "space_group": "I4/mmm", "property": "relaxed structure and formation energy", "method": {"name": "r²SCAN", "program": "our DFT code", "known_error": "On alloys and other crystals with few anions or none in our tests, it missed measured formation enthalpies by 0.05 eV per atom and volumes by 1.5% on average. Its competing phases and elements may have used any of our builds. Put on one zero, their energies agreed within 0.13 meV per atom in nine of ten, but about one magnetic run in fifty ended in another state."}, "notes": ["A learned potential took the relaxation's first steps, and DFT finished it. No distortion of lower symmetry was looked for, except any that an order of spins or orbitals brings, so the crystal may be unstable against one.", "The values with spin–orbit coupling rest on a further run, with no atom moved. All the others leave it out. In our tests on six compounds, our DFT code and VASP differed by 0.01 eV per atom on average in the coupling's effect on the formation energy.", "The hull is built from a list of measured and predicted phases of these elements, in the same method. Most of those were relaxed by a learned potential and then loosely by DFT, which in a few left the potential's cell as it was.", "In our tests the cohesive energies of 22 transition metals missed by 0.4 eV per atom on average, and a compound carries its elements' errors in proportion.", "The states at the Fermi level are averaged over about 0.1 eV.", "A label such as Pt1 counts that element's sites, in the structure's order.", "The formation energy is relative to fcc Pd (ferromagnetic in r²SCAN, unlike the real metal; the moments lower that metal by about 10 meV per Pd atom), fcc Pt and fcc Al."], "values": {"formation_energy_eV_per_atom": -0.396, "energy_above_hull_meV_per_atom": 0, "cohesive_energy_eV_per_atom": 5.42, "band_gap_eV": 0.0, "states_at_fermi_level_per_eV_per_atom": 0.87, "unenhanced_sommerfeld_coefficient_mJ_per_K2_per_mol_of_atoms": 2.05, "density_g_per_cm3": 16.93, "volume_Å3_per_atom": 14.9, "magnetic_order": "none", "formation_energy_with_spin_orbit_eV_per_atom": -0.382, "band_gap_with_spin_orbit_eV": 0.0, "states_at_fermi_level_with_spin_orbit_per_eV_per_atom": 0.88, "dimensions_of_bonding": 3, "is_polar": false, "nearest_neighbours_Å": {"Pt–Al": 2.71, "Pt–Pt": 2.71, "Pd–Pt": 2.77}, "neighbours": {"Pd": "8 Pt (4 at 2.77 and 4 at 2.85 Å) and 4 Pd at 2.77 Å [cuboctahedron]", "Pt1": "8 Pt at 2.71 Å and 4 Al at 2.77 Å [cuboctahedron]", "Pt2": "6 Pt (2 at 2.71 and 4 at 2.77 Å), 2 Al at 2.71 Å and 4 Pd (2 at 2.77 and 2 at 2.85 Å) [cuboctahedron]", "Al": "12 Pt (8 at 2.71 and 4 at 2.77 Å) [cuboctahedron]"}, "shortest_distances_of_other_pairs_Å": {"Al–Al": 3.92, "Pd–Al": 3.94}, "lowest_mixture_of_other_formulas": [{"formula": "Pd2Pt6Al", "space_group": "P4_2/mnm", "share_of_atoms": 0.643, "formation_energy_eV_per_atom": -0.351, "structure_is_by_analogy": true}, {"formula": "Pd3Pt4Al", "space_group": "I4/mmm", "share_of_atoms": 0.286, "formation_energy_eV_per_atom": -0.382, "structure_is_from": "Alexandria"}, {"formula": "Pt3Al", "space_group": "P4/mbm", "share_of_atoms": 0.071, "formation_energy_eV_per_atom": -0.736, "structure_is_from": "the Materials Project"}], "energy_above_that_mixture_meV_per_atom": -8}, "structure": {"cell": {"a": 3.916, "c": 15.545}, "sites": [["Pd", "4e", 0, 0, 0.2464], ["Pt", "2a", 0, 0, 0], ["Pt", "8g", 0, 0.5, 0.1205], ["Al", "2b", 0, 0, 0.5]], "relaxed_in": "r²SCAN", "before_relaxation": {"source": "a guess, made by putting other elements into another crystal's structure, and relaxing or resizing it with learned potentials", "space_group": "I4/mmm", "cell": {"a": 3.929, "c": 15.478}, "sites": [["Pd", "4e", 0, 0, 0.2466], ["Pt", "2a", 0, 0, 0], ["Pt", "8g", 0, 0.5, 0.121], ["Al", "2b", 0, 0, 0.5]]}}, "notes_on_the_results": {"notes": ["Learned potentials relaxed some other structures of this formula and put them higher, and DFT didn't calculate them, so one may still be lower. The nearest is in space group Pbam, and is estimated to lie about 25 meV per atom higher.", "The relaxed crystal is itself among the listed phases, one built by analogy with a form of Pd₂Pt₅Zn.", "No lower state came from starting with parallel or opposed spins."]}, "run_times": {"relaxation_and_ground_state": ["The learned potential PET-MAD, first guess at the structure, which DFT may not use (8 atoms): 11 s on 4 vCPUs (AMD EPYC).", "Our DFT code, r²SCAN single point, 17 runs: from 7 s (8 atoms, 243 k-points, light settings) to 29 s (16 atoms, 196 k-points, spin-polarised, light settings) on 4 vCPUs (AMD EPYC), summing to 3.4 min.", "Our DFT code, r²SCAN relaxation (8 atoms, 400 k-points, 5 steps): 15 s on 4 vCPUs (AMD EPYC).", "Our DFT code, r²SCAN single point with band energies (8 atoms, 400 k-points, bands at 172 k-points): 19 s on 4 vCPUs (AMD EPYC).", "Our DFT code, r²SCAN single point with density of states (8 atoms, 144 k-points, 1,152-point k-mesh for the density of states): 14 s on 4 vCPUs (AMD EPYC).", "Our DFT code, r²SCAN+SOC single point with density of states (8 atoms, 144 k-points, 1,152-point k-mesh for the density of states): 17 s on 16 vCPUs (AMD EPYC).", "Together these used 22 vCPU-minutes."]}}